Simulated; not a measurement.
{"material": "amorphous Ti₄₇Si₂₇Hf₂₆ oxide", "family": "amorphous high-κ oxides", "design": {"base": "Ti", "second": "Hf", "second_percent": 26, "third": "Si", "third_percent": 27, "fourth": null, "fourth_percent": 0, "nitrogen": 0}, "nominal_atomic_percent": {"Hf": 8.67, "O": 66.67, "Si": 9.0, "Ti": 15.67}, "method": "The learned potential PET-MAD-S 1.6 cooled 6 melts of about 100 atoms (starting temperature 3900 to 4400 K) at 86 to 97 K/ps, with its pressure corrected to DFT's, to 45% of their starting temperature, and then to 300 K in a few ps. r²SCAN+rVV10 then relaxed each glass's atoms and volume at 0 K. Springs kept the hot anions from pairing. So fast a quench leaves more disorder than a real glass has, and the composition may really crystallise or unmix. VASP then calculated the cells in r²SCAN+rVV10 at one k-point, without spin. A cell counts as relaxed if no force is over 0.15 eV/Å. A learned potential proposes how the ions follow a strain or a field, and directions in which it slides are pinned. That can leave one cell's modulus a fifth too high. The moduli are Voigt's averages, an upper bound. Neighbours are counted within 1.32 times the cation's usual distance to its three nearest anions, and their means are over the cations. The mean bond length averages each kind of bond's median. The formation energy is from the elements' crystals and molecules, whose runs had their own cutoff and k-meshes, with no correction. The electrons' responses are plain r²SCAN's. The spectrum is of independent electrons on a finer mesh, with the empty bands raised by HSE06's shift. Tauc's line is fitted where α is 30,000 to 200,000 per cm, and no gap is given where it ends well below the cells' lowest transitions. The index is at 633 nm, from ε∞ in a finite field, with that spectrum's dispersion.", "check_against_measurements": {"summary": "Against measurements on dense films and bulk glasses of oxides and oxynitrides, this method's mean error, and its root-mean-square error in a change, were: density 1% low and 5% (45 cases); Young's modulus 18% low and 21% (29 cases); index 1% high and 3% (34 cases); dielectric constant κ 3% low and 37% (76 cases); Tauc gap 13% low and 23% (31 cases, and 1 with no value). Over amorphous materials of all sorts, they were 1% high and 2% for 50 bond lengths, and 1% high and 13% for 53 coordination numbers. No formation energy or thermal conductivity was compared.", "properties": {"density": {"bar": "met", "least_change_taken_as_resolved": "12%"}, "Young's modulus": {"bar": "missed, with an error in a change of 21% (23% among films), against a bar of 11% and 64% for predicting no change", "least_change_taken_as_resolved": "26%"}, "refractive index": {"bar": "missed, with an error in a change of 4.1% among films, against a bar of 3.5% and 19% for predicting no change", "least_change_taken_as_resolved": "7%"}, "dielectric constant κ": {"bar": "missed, with an error in a change of 37% (45% among films), against a bar of 15% and 90% for predicting no change", "least_change_taken_as_resolved": "57%"}, "Tauc gap": {"bar": "missed, with an error in a change of 23%, against a bar of 9% and 39% for predicting no change", "least_change_taken_as_resolved": "26%"}, "mean bond length": {"bar": "missed, with an error in a change of 2.7% among films, against a bar of 2% and 22% for predicting no change", "least_change_taken_as_resolved": "4%"}, "mean coordination number": {"bar": "missed, with an error in a change of 13% (15% among films), against a bar of 10% and 69% for predicting no change", "least_change_taken_as_resolved": "17%"}}}, "density_g_per_cm3": {"mean": 4.767, "standard_error": 0.076, "cells": 6}, "youngs_modulus_gpa": {"mean": 104.428, "standard_error": 5.677, "cells": 6}, "refractive_index": {"mean": 1.994, "standard_error": 0.007, "cells": 4}, "static_dielectric_constant": {"mean": 13.672, "standard_error": 0.336, "cells": 4}, "tauc_gap_ev": {"mean": 4.363, "standard_error": 0.093, "cells": 4}, "mean_coordination": {"mean": 5.224, "standard_error": 0.057, "cells": 6}, "mean_bond_length_angstrom": {"mean": 1.917, "standard_error": 0.007, "cells": 6}, "formation_energy_ev_per_atom": {"mean": -3.284, "standard_error": 0.005, "cells": 6}, "reuss_lower_bound_on_youngs_modulus_gpa": 93.833, "neighbours": {"Hf": {"O": {"number": 6.25, "median_distance_angstrom": 2.113}}, "O": {"Hf": {"number": 0.808, "median_distance_angstrom": 2.113}, "Si": {"number": 0.55, "median_distance_angstrom": 1.629}, "Ti": {"number": 1.254, "median_distance_angstrom": 1.918}}, "Si": {"O": {"number": 4.093, "median_distance_angstrom": 1.629}}, "Ti": {"O": {"number": 5.305, "median_distance_angstrom": 1.918}}}, "spectrum": {"note": "Near and below the gap it includes the defect states that so fast a quench leaves.", "photon_energy_ev": [3.4, 3.9, 4.4, 4.9, 5.4, 5.9, 6.4, 6.9, 7.4], "epsilon_2": [0.0, 0.0, 0.038, 0.66, 2.131, 3.389, 3.652, 3.489, 3.441]}, "notes_on_the_results": {"remarks": ["HSE06's highest filled and lowest empty levels at Γ, which may be a defect's, lie 4.29, 4.20, 4.44, 4.34 eV apart in the cells. It puts the six levels on each side of the gap 1.24 eV further apart, on average, than r²SCAN does.", "Tauc's line is fitted to the cells' mean r²SCAN spectrum of independent electrons, raised by that much, where α is 30,000 to 200,000 cm⁻¹. α first reaches 10,000 cm⁻¹ at 4.55 eV and 100,000 cm⁻¹ at 5.05 eV.", "The cells' own indices are 1.979, 1.985, 2.012, 1.999, and those cells' mean density is 4.662 g/cm³."]}, "run_times": ["melt and quench on the learned potential PET-MAD-S 1.6 (with VASP's single points, to correct its pressure), 6 runs (99 to 102 atoms): 4,249 to 7,494 s each on 4 vCPUs (AMD EPYC, Intel Xeon).", "r²SCAN+rVV10 relaxation in VASP, 6 runs (99 to 102 atoms): 353 to 736 s each on 16 vCPUs (AMD EPYC, Intel Xeon).", "r²SCAN response to a field in VASP, 4 runs (99 to 102 atoms): 2,179 to 3,079 s each on 16 vCPUs (AMD EPYC).", "r²SCAN+rVV10 force constants in VASP, 4 runs (99 to 102 atoms): 551 to 1,633 s each on 16 vCPUs (AMD EPYC, Intel Xeon).", "r²SCAN+rVV10 elastic constants in VASP, 6 runs (99 to 102 atoms): 877 to 2,487 s each on 16 vCPUs (AMD EPYC, Intel Xeon).", "HSE06 levels in VASP, 4 runs (99 to 102 atoms): 169 to 292 s each on 16 vCPUs (AMD EPYC, Intel Xeon).", "r²SCAN optical spectrum in VASP, 4 runs (99 to 102 atoms): 662 to 1,030 s each on 16 vCPUs (AMD EPYC)."]}